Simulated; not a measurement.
{"formula": "FeP5O15", "space_group": "P2_1/m", "property": "band gap and magnetic moments under pressure", "method": {"name": "r²SCAN+U+rVV10 (U = 2.5 eV on Fe), from cells of slightly less and more volume with the shape and atoms relaxed, at 0 K", "program": "dft", "known_error": "In our tests of r²SCAN on nine mostly stiff crystals without moments, the gap's dE/d ln V was on average 1.0 eV from the measured one and its dE/dP 7 meV per GPa, though a soft crystal's error per GPa can be many times that, and those tests say nothing of a magnet's slopes."}, "notes": ["Its molecules, chains or layers are only weakly bound to one another, so the modulus, and any slope per GPa, is rough.", "The remaining notes are on the crystal's structure and ground state.", "In our tests on oxides, the gap in r²SCAN with a U missed measured ones by 0.5 eV on average, and was about as often too wide as too narrow.", "r²SCAN+U+rVV10 can choose the wrong magnetic order, or give one to a crystal that really has none."], "caution": "Some of these results are doubtful; see the notes after them.", "values": {"gap_slope_with_pressure_meV_per_GPa": -105, "gap_slope_with_log_volume_eV": 3.02, "least_direct_gap_slope_with_log_volume_eV": -0.11, "log_moment_slope_with_log_volume": 0.0, "hydrostatic_bulk_modulus_GPa": 28.8}, "structure": {"cell": {"a": 5.062, "b": 13.595, "c": 8.843, "beta": 105.73}, "sites": [["Fe", "2a", 0, 0, 0], ["P", "2e", 0.453, 0.25, 0.5104], ["P", "4f", 0.418, 0.0741, 0.3241], ["P", "4f", 0.4747, 0.6408, 0.97], ["O", "2e", 0.4149, 0.25, 0.6729], ["O", "2e", 0.4184, 0.25, -0.0033], ["O", "2e", 0.7574, 0.25, 0.5315], ["O", "4f", 0.1808, 0.018, 0.2273], ["O", "4f", 0.2018, 0.6284, 1.0006], ["O", "4f", 0.2972, 0.075, 0.9454], ["O", "4f", 0.2982, 0.1613, 0.407], ["O", "4f", 0.3488, 0.5213, 0.5602], ["O", "4f", 0.429, 0.6332, 0.7833]], "relaxed_in": "r²SCAN+U+rVV10 (U = 2.5 eV on Fe)", "starting_structure": "a calculated one from the Alexandria database"}, "ground_state": {"method": "r²SCAN+U+rVV10", "program": "dft", "energy_above_hull_meV_per_atom": 126, "band_gap_eV": 1.13, "magnetic_order": "ferromagnetic"}, "notes_on_the_results": {"notes": ["With 2% less and more volume (steps of 0.02 in ln V), and the shape and atoms relaxed, in the same magnetic order, the pressure changes by +0.61 and −0.54 GPa, which is a bulk modulus of 28.8 GPa. Each 1% of volume changes a by 0.47%, b by 0.12% and c by 0.45%, and the angles too.", "The r²SCAN+U+rVV10 gap changes by −62 meV when squeezed and by +59 meV when stretched, so dE/d ln V is 3.02 eV and dE/dP is −104.9 meV per GPa.", "The least direct gap changes by +2 meV when squeezed and by −2 meV when stretched, so its dE/d ln V is −0.11 eV and its dE/dP is 3.7 meV per GPa.", "The integral of the spin density's size, which is 0.35 μB per atom, changes by +0.01% when squeezed and by −0.01% when stretched, so d ln m/d ln V is 0.00. The net moment doesn't change.", "A slope of under 1 eV in the volume is within the method's error, so even its sign is unsure."]}, "run_times": {"this_property": ["r²SCAN+U+rVV10 relaxation in a fixed cell, 9 runs (42 atoms, 80 k-points, spin-polarised): from 51 s (1 step) to 2.9 min (7 steps) on 16 vCPUs (AMD EPYC), summing to 18 min.", "r²SCAN+U+rVV10 single point with band energies, 3 runs (42 atoms, 80 k-points, spin-polarised): from 58 s (bands at 31 k-points) to 75 s (bands at 32 k-points) on 16 vCPUs (AMD EPYC), summing to 3.4 min.", "Together these used 5.7 vCPU-hours."]}}